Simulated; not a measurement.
{"formula": "Sr2Au4Ge3As", "space_group": "P-4m2", "property": "orbital make-up of the electronic states", "method": {"name": "r²SCAN, with Löwdin's projections of the states", "program": "our DFT code", "known_error": "In our tests on 61 crystals, our DFT code and VASP agreed within 0.05 eV on a centre and 1 point on a share nine times in ten, but another choice of orbitals often changes a share by 10 to 60% of itself, and typically moves a centre by 0.1 eV, or by 0.3 for an early metal's d and 0.7 for a metal's p."}, "notes": ["Our DFT code projects the states on free atoms' orbitals, made orthogonal by Löwdin's method, and our own script averages over energy, so counts and shares are approximate.", "A shell's centre is the mean energy of the middle 80% of its filled states, over all its element's atoms, and its marks are the means around their 10% and 90% points. Its count includes its share of the bonds, so a formally empty shell has one too.", "Energies are from the Fermi level, and states are counted down to −12 eV, or −17 for Ge 4s, Ge 4p, As 4s and As 4p. A shell may have gaps between its marks, so its centre is a mean and needn't be a level. Weight in a distant band can pull a mark far out, and the centre too.", "Densities of states are of both spins, and are converged to about 5%, except beside narrow peaks and in dips. Those at the Fermi level are averaged over about 0.1 eV, so beside a steep edge they take in its tail.", "The rest of the states lies in shells that aren't named, such as most elements' outer s, or in no orbital, as between the atoms. Most metals' empty p shells aren't projected on, so their neighbours' counts and shares take in part of that weight.", "The empty d shell of Sr is projected on for the shares, and not for the counts.", "The d shell of Sr is wide enough to take in part of the neighbours' states, so its weight at the Fermi level can be too high.", "These states are calculated without spin–orbit coupling, which would split Au 5d."], "structure": {"cell": {"a": 4.538, "c": 10.551}, "sites": [["Sr", "2g", 0, 0.5, 0.2476], ["Au", "1a", 0, 0, 0], ["Au", "1b", 0.5, 0.5, 0], ["Au", "2g", 0, 0.5, 0.6327], ["Ge", "1c", 0.5, 0.5, 0.5], ["Ge", "2g", 0, 0.5, 0.8719], ["As", "1d", 0, 0, 0.5]], "relaxed_in": "r²SCAN", "starting_structure": "a calculated one from the Alexandria database"}, "values": {"filled_shells": {"Au 5d": {"electrons_per_atom": 9.6, "centre_eV": -5.07, "lower_mark_eV": -6.2, "upper_mark_eV": -3.4}, "Ge 4s": {"electrons_per_atom": 1.7, "centre_eV": -8.54, "lower_mark_eV": -10.3, "upper_mark_eV": -2.3}, "Ge 4p": {"electrons_per_atom": 3.2, "centre_eV": -3.2, "lower_mark_eV": -6.4, "upper_mark_eV": -0.5}, "As 4s": {"electrons_per_atom": 1.9, "centre_eV": -11.01, "lower_mark_eV": -12.6, "upper_mark_eV": -3.2}, "As 4p": {"electrons_per_atom": 3.8, "centre_eV": -3.63, "lower_mark_eV": -6.9, "upper_mark_eV": -0.8}}, "states_at_the_fermi_level_per_eV_per_atom": 0.39, "mean_states_per_eV_per_atom_in_ranges_from_the_fermi_level": {"−1.5 to 0 eV": 0.43, "−0.3 to 0 eV": 0.37, "0 to 0.3 eV": 0.32, "0 to 1.5 eV": 0.3}, "shares_at_the_fermi_level_percent": {"Ge 4p": 42, "Sr 4d": 17, "Au 5d": 14, "As 4p": 11, "Ge 4s": 4, "As 4s": 2, "the rest": 10}, "states_at_the_fermi_level_per_eV_per_atom_of_its_element": {"Sr 4d": 0.32, "Au 5d": 0.13, "Ge 4s": 0.057, "Ge 4p": 0.54, "As 4s": 0.065, "As 4p": 0.42}}, "ground_state": {"method": "r²SCAN", "program": "our DFT code", "energy_above_hull_meV_per_atom": 75, "magnetic_order": "none"}, "notes_on_the_results": {"notes": ["Within 1.5 eV of the Fermi level the density of states, per eV and atom and averaged over about 0.1 eV, is highest (0.51) at −0.50 eV. Within 1.5 eV of the Fermi level it is lowest (0.24) at +1.40 eV."]}, "run_times": {"this_property": ["Our DFT code, r²SCAN single point with density of states, 2 runs (10 atoms, 256 k-points, 1,575-point k-mesh for the density of states): 37 to 43 s each on 16 vCPUs (AMD EPYC).", "Of these, the runs added for the analysis of the shells (methods run: r²SCAN) used 9.9 vCPU-minutes.", "Of these, the runs added for the analysis of the Fermi level (methods run: r²SCAN) used 11 vCPU-minutes.", "A calculation may also rest on runs that weren't added for it."]}}